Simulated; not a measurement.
{"formula": "Rb4MnBr6", "space_group": "R-3c", "property": "magnetic ground state among collinear orders", "method": {"name": "r²SCAN+U+rVV10 (U = 1.7 eV on Mn)", "program": "dft", "known_error": "On oxides and halides with a U in our tests, it told rightly whether a magnet has a net moment or is an antiferromagnet in 158 of 184, missed measured ordered moments by 0.3 μB on average, and gave an order to 10 of 11 that really have none. Its competing phases and elements may have used one too. Put on one zero, their energies agreed within 0.13 meV per atom in nine of ten, but about one magnetic run in fifty ended in another state."}, "notes": ["The moments are spins alone, and a site's is that within a sphere whose radius is about 0.4 of its atom's shortest bond.", "In our tests on five chlorides and bromides, the gap in r²SCAN with a U was up to 1.5 eV too narrow."], "caution": "Some of these results are doubtful; see the notes after them.", "values": {"magnetic_order": "antiferromagnetic", "kind_of_order_is_decided_in_this_method": false, "net_moment_μB_per_formula_unit": 0.0, "site_moments_μB": {"Mn": [4.59, -4.59]}, "list_of_orders": [{"order": "the ground state's order (spins opposed in all of the Mn–Mn pairs at 7.89 Å)", "energy_meV_per_magnetic_atom": -0.3}, {"order": "spins opposed in 2/3 of the Mn–Mn pairs at 7.89 Å", "energy_meV_per_magnetic_atom": -0.3}, {"order": "spins opposed in 1/3 of the Mn–Mn pairs at 7.89 Å", "energy_meV_per_magnetic_atom": -0.2}, {"order": "spins opposed in half of the Mn–Mn pairs at 7.89 Å", "energy_meV_per_magnetic_atom": -0.2}, {"order": "parallel spins", "energy_meV_per_magnetic_atom": 0}]}, "structure": {"cell": {"a": 12.842, "c": 16.158}, "sites": [["Rb", "6a", 0, 0, 0.25], ["Rb", "18e", 0.3738, 0, 0.25], ["Mn", "6b", 0, 0, 0], ["Br", "36f", 0.028, 0.1865, 0.4024]], "relaxed_in": "r²SCAN+U+rVV10 (U = 1.7 eV on Mn)", "starting_structure": "a calculated one from the Materials Cloud three-dimensional crystals database, as copied in the data set Massive Atomic Diversity"}, "ground_state": {"method": "r²SCAN+U+rVV10", "program": "dft", "energy_above_hull_meV_per_atom": 0}, "notes_on_the_results": {"notes": ["By their coarse meshes of k-points, the list's energies can be several meV off.", "The magnetic order is undecided, since the lowest states are too close to rank with confidence. One of them has a net moment of 5.0 μB per formula unit, and the values are for another. Spins are opposed in all of the Mn–Mn pairs at 7.89 Å and in all at 8.08 Å. The spins form alternating (101) layers, 4.6 Å apart. With its spins parallel, the net moment is 5.00 μB per formula unit, which counts the spin outside the spheres too. The spins lie 7.9 Å or more apart and hardly couple, so they would be paramagnetic at all but the lowest temperatures.", "This is the lowest state found from five collinear starts. The list's distances and energies, per Mn, are from rougher runs with fewer k-points, on the structure relaxed from parallel spins. With the full k-points, and relaxed only where that promised a gain, this state lies 0.3 meV per Mn below parallel spins. Relaxing this order promised next to no gain, so its structure is the one to which the parallel start relaxed. The gap depends on the order: in r²SCAN+U+rVV10 and on the same k-points, another state, with a net moment of 5.0 μB per formula unit, has a gap that is 0.18 eV narrower."]}}